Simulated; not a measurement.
{"material": "amorphous Sc₀.₈Si₀.₂O₁.₆ on Ge", "family": "amorphous insulators on silicon, germanium and other cubic channels", "design": {"channel": "Ge", "host": "Sc", "guest": "Si", "share": 0.2, "nitrogen": 0}, "what": "one periodic stack of amorphous Sc₀.₈Si₀.₂O₁.₆ and Ge(001), with two interfaces", "formula": "Sc40Ge88O96Si10", "method": "A stack is periodic, with two abrupt interfaces on Ge(001), and has no native oxide, interlayer, hydrogen or fixed charge. The insulator has just enough extra anions to take the electrons of the faces' cut bonds. The insulator was melted and quenched between the faces by the learned potential PET-MAD, with every mass set to 25 u, under restraints that keep the channel whole, its back bonds free of anions, the anions apart and the film unpolarised. Then r²SCAN relaxed it for up to about eight steps at one k-point, with the channel's inner planes held, and lined up the two sides by the potentials at their atoms. The insulator's edges are medians over 6 cells of the glass alone, which PET-MAD quenched and r²SCAN relaxed. They are from PBE0 with 1/ε∞ of exact exchange, in one snapshot of PET-MAD's zero-point and 300 K vibrations. The channel's edges are HSE06's at r²SCAN's lattice, with the valence edge raised as spin–orbit coupling raises r²SCAN's. The code is our DFT code, but for the channel's lattice and spin–orbit shift and the glass's ε∞, which are VASP's.", "check_against_measurements": {"summary": "This method failed its check, against internal photoemission from one group on 12 channels and photoemission from seven groups on silicon. Between channels, a change in the insulator's conduction edge over the channel's valence edge was 0.68 eV off (root mean square), where 0.5 was allowed and predicting no change gives 0.70. A change of insulator was 0.69 eV off for electrons, against 0.64, and 0.87 for holes, against 0.92. Without silica, both were about twice as far off as predicting no change. Against internal photoemission, the conduction edges of insulators other than silica lay 0.5 eV too low on silicon, on average, and 0.5 eV too high on germanium. Barriers for holes were 0.7 eV too high on average, and Al₂O₃'s and HfO₂'s on silicon 0.9 to 2.3 eV too high. Nine of the alloy channels weren't compared, SiGe among them. The channel's gap, which the barrier for electrons subtracts, is unchecked, as are the density, the permittivity and the bonds.", "properties": {}}, "caveats": ["The potential feels no long-range field, and it sets where the ions near the interface end up, and so the interface's dipole. Melting eight pairs again in r²SCAN moved their mean barriers by up to 0.7 eV, and the standard errors leave that out.", "A stack has a gap if r²SCAN gives it over 0.3 eV at its one k-point. The others are averaged in, and the mean is unsound if they are the majority.", "By our own rule, a cell is partly crystallised if its cations' strongest Bragg peak is over half a perfect crystal's. Glassy ones have 0.15 to 0.4 of it, and some lie between.", "The hybrid's gaps of these glasses can miss those of real films by about 2 eV either way. Silica's is 9.9 eV against a measured 8.9 (Afanas'ev and Stesmans, 2000)."], "this_stack": {"electron_barrier_ev": 3.137, "hole_barrier_ev": 2.729, "r2scan_gap_at_one_k_point_ev": 0.802}, "mean_of_all_stacks": {"electron_barrier_ev": 3.012, "hole_barrier_ev": 2.857, "percent_with_a_gap": 80.0}, "partly_crystallised": false, "strongest_bragg_peak_of_the_cations": 0.27, "mean_atom_of_the_channel_faces": {"bonds_to_insulator_anions": 2.0, "bonds_to_insulator_cations": 0.0, "bonds_along_the_face": 0.0, "share_with_under_four_bonds": 0.0}, "largest_force_left_ev_angstrom": 0.075, "quench_ps": 13.8, "structure_from_learned_potential": {"lattice_angstrom": [[11.361, 0.0, 0.0], [0.0, 11.361, 0.0], [0.0, 0.0, 31.66]], "sites_fractional": [["Ge", 0.0185, 0.9985, 0.4482], ["Ge", 0.2981, 0.2926, 0.4493], ["Ge", 0.9934, 0.4829, 0.4478], ["Ge", 0.2734, 0.7888, 0.4587], ["Ge", 0.5019, 0.9873, 0.4463], ["Ge", 0.7833, 0.2749, 0.4561], ["Ge", 0.5045, 0.4998, 0.4409], ["Ge", 0.7132, 0.7009, 0.4527], ["Ge", 0.1356, 0.3755, 0.4048], ["Ge", 0.3871, 0.1336, 0.4052], ["Ge", 0.1433, 0.8798, 0.4036], ["Ge", 0.3703, 0.6369, 0.4074], ["Ge", 0.6401, 0.3707, 0.4045], ["Ge", 0.8821, 0.1295, 0.4085], ["Ge", 0.6327, 0.8618, 0.4052], ["Ge", 0.8744, 0.6212, 0.406], ["Ge", 0.005, 0.2503, 0.3607], ["Ge", 0.2596, 0.0089, 0.3593], ["Ge", 0.0032, 0.7524, 0.3619], ["Ge", 0.2511, 0.507, 0.3603], ["Ge", 0.509, 0.2531, 0.3593], ["Ge", 0.7547, 0.0012, 0.3624], ["Ge", 0.4987, 0.751, 0.3596], ["Ge", 0.7538, 0.5015, 0.3588], ["Ge", 0.125, 0.125, 0.314], ["Ge", 0.375, 0.375, 0.314], ["Ge", 0.125, 0.625, 0.314], ["Ge", 0.375, 0.875, 0.314], ["Ge", 0.625, 0.125, 0.314], ["Ge", 0.875, 0.375, 0.314], ["Ge", 0.625, 0.625, 0.314], ["Ge", 0.875, 0.875, 0.314], ["Ge", 0.0, 0.0, 0.2691], ["Ge", 0.25, 0.25, 0.2691], ["Ge", 0.0, 0.5, 0.2691], ["Ge", 0.25, 0.75, 0.2691], ["Ge", 0.5, 0.0, 0.2691], ["Ge", 0.75, 0.25, 0.2691], ["Ge", 0.5, 0.5, 0.2691], ["Ge", 0.75, 0.75, 0.2691], ["Ge", 0.125, 0.375, 0.2243], ["Ge", 0.375, 0.125, 0.2243], ["Ge", 0.125, 0.875, 0.2243], ["Ge", 0.375, 0.625, 0.2243], ["Ge", 0.625, 0.375, 0.2243], ["Ge", 0.875, 0.125, 0.2243], ["Ge", 0.625, 0.875, 0.2243], ["Ge", 0.875, 0.625, 0.2243], ["Ge", 0.0, 0.25, 0.1794], ["Ge", 0.25, 0.0, 0.1794], ["Ge", 0.0, 0.75, 0.1794], ["Ge", 0.25, 0.5, 0.1794], ["Ge", 0.5, 0.25, 0.1794], ["Ge", 0.75, 0.0, 0.1794], ["Ge", 0.5, 0.75, 0.1794], ["Ge", 0.75, 0.5, 0.1794], ["Ge", 0.125, 0.125, 0.1346], ["Ge", 0.375, 0.375, 0.1346], ["Ge", 0.125, 0.625, 0.1346], ["Ge", 0.375, 0.875, 0.1346], ["Ge", 0.625, 0.125, 0.1346], ["Ge", 0.875, 0.375, 0.1346], ["Ge", 0.625, 0.625, 0.1346], ["Ge", 0.875, 0.875, 0.1346], ["Ge", 0.9993, 0.001, 0.0892], ["Ge", 0.2528, 0.2476, 0.089], ["Ge", 0.0025, 0.4993, 0.088], ["Ge", 0.2511, 0.7482, 0.0861], ["Ge", 0.5032, 0.9957, 0.0882], ["Ge", 0.7543, 0.2463, 0.0876], ["Ge", 0.4981, 0.5018, 0.0872], ["Ge", 0.7494, 0.7502, 0.0928], ["Ge", 0.1313, 0.3744, 0.043], ["Ge", 0.3719, 0.1133, 0.0441], ["Ge", 0.1133, 0.8693, 0.0441], ["Ge", 0.3841, 0.633, 0.0372], ["Ge", 0.6208, 0.3652, 0.0448], ["Ge", 0.8883, 0.1304, 0.0407], ["Ge", 0.635, 0.8697, 0.045], ["Ge", 0.8677, 0.6277, 0.0486], ["Ge", 0.0461, 0.2266, 0.9937], ["Ge", 0.2343, 0.9964, 0.0007], ["Ge", 0.9566, 0.7711, 0.0001], ["Ge", 0.2687, 0.4858, 0.9967], ["Ge", 0.4769, 0.2566, 0.9996], ["Ge", 0.7682, 0.9883, 0.0021], ["Ge", 0.5552, 0.7214, 0.993], ["Ge", 0.7448, 0.5002, 0.0061], ["O", 0.567, 0.3413, 0.8177], ["Sc", 0.6693, 0.056, 0.8232], ["Sc", 0.1666, 0.9049, 0.9024], ["O", 0.2372, 0.556, 0.8585], ["Sc", 0.9331, 0.9521, 0.5984], ["Sc", 0.4467, 0.3875, 0.9164], ["Sc", 0.0378, 0.5314, 0.6326], ["O", 0.2232, 0.4853, 0.625], ["O", 0.8423, 0.9893, 0.8205], ["O", 0.113, 0.1892, 0.5633], ["O", 0.1529, 0.1189, 0.9803], ["O", 0.6181, 0.4248, 0.9044], ["Si", 0.8761, 0.8467, 0.5105], ["O", 0.2995, 0.2636, 0.6226], ["O", 0.9583, 0.7835, 0.5462], ["O", 0.6026, 0.5987, 0.4706], ["Sc", 0.7446, 0.2305, 0.6467], ["O", 0.6988, 0.3901, 0.6303], ["Sc", 0.1236, 0.1696, 0.8884], ["O", 0.5359, 0.7207, 0.7343], ["O", 0.5001, 0.2211, 0.9456], ["Sc", 0.1337, 0.6996, 0.8401], ["Sc", 0.338, 0.7442, 0.7525], ["Sc", 0.9991, 0.013, 0.71], ["O", 0.447, 0.5267, 0.7912], ["O", 0.476, 0.9474, 0.8965], ["Sc", 0.5605, 0.4986, 0.6155], ["Sc", 0.5844, 0.7699, 0.7958], ["Sc", 0.8237, 0.8828, 0.7671], ["Si", 0.5792, 0.4733, 0.7991], ["O", 0.4924, 0.0781, 0.8252], ["O", 0.2808, 0.042, 0.5444], ["O", 0.0755, 0.2442, 0.8338], ["O", 0.9989, 0.231, 0.7345], ["O", 0.1883, 0.6808, 0.7791], ["O", 0.7649, 0.7562, 0.503], ["Sc", 0.3612, 0.2502, 0.6873], ["O", 0.795, 0.0927, 0.603], ["O", 0.2925, 0.0765, 0.6679], ["O", 0.265, 0.9138, 0.9572], ["O", 0.8432, 0.9724, 0.5308], ["O", 0.2172, 0.7248, 0.9071], ["Sc", 0.8245, 0.2325, 0.7537], ["Si", 0.5799, 0.8508, 0.8963], ["O", 0.6413, 0.5924, 0.977], ["O", 0.2481, 0.231, 0.4965], ["O", 0.4311, 0.6414, 0.6272], ["O", 0.8336, 0.0506, 0.7308], ["O", 0.1812, 0.0617, 0.7414], ["Sc", 0.4731, 0.2165, 0.7837], ["O", 0.5797, 0.7742, 0.9402], ["O", 0.6814, 0.058, 0.9649], ["O", 0.7378, 0.2181, 0.5042], ["Si", 0.2986, 0.0166, 0.715], ["Sc", 0.4429, 0.977, 0.5379], ["Sc", 0.4784, 0.503, 0.7172], ["O", 0.3794, 0.3774, 0.9815], ["O", 0.0693, 0.5582, 0.4864], ["O", 0.0482, 0.1561, 0.6601], ["O", 0.937, 0.87, 0.4651], ["O", 0.3941, 0.8372, 0.569], ["O", 0.6575, 0.1646, 0.77], ["O", 0.4187, 0.8306, 0.8005], ["Sc", 0.8199, 0.6689, 0.5872], ["Sc", 0.0813, 0.569, 0.7507], ["Sc", 0.9658, 0.4341, 0.9297], ["O", 0.4056, 0.3975, 0.4673], ["Sc", 0.5905, 0.0951, 0.9148], ["O", 0.4607, 0.33, 0.732], ["O", 0.4243, 0.0859, 0.7319], ["O", 0.8904, 0.382, 0.4708], ["O", 0.8645, 0.883, 0.9759], ["Sc", 0.9327, 0.7479, 0.6885], ["O", 0.1706, 0.7027, 0.5943], ["O", 0.8412, 0.367, 0.7993], ["O", 0.3104, 0.2582, 0.7955], ["O", 0.9974, 0.3876, 0.6672], ["O", 0.6289, 0.5897, 0.6773], ["O", 0.2511, 0.0583, 0.8807], ["O", 0.7983, 0.6532, 0.9046], ["Si", 0.6269, 0.7299, 0.6942], ["O", 0.9816, 0.7928, 0.8793], ["O", 0.6917, 0.1747, 0.8718], ["O", 0.0918, 0.6425, 0.6812], ["O", 0.8857, 0.3692, 0.8814], ["O", 0.643, 0.9288, 0.7744], ["O", 0.8696, 0.6122, 0.6455], ["O", 0.0927, 0.0522, 0.4936], ["Sc", 0.7211, 0.3471, 0.8599], ["O", 0.7842, 0.309, 0.7011], ["Sc", 0.8823, 0.9441, 0.8777], ["O", 0.3324, 0.6028, 0.7105], ["O", 0.3075, 0.8755, 0.7134], ["O", 0.5761, 0.7463, 0.862], ["Sc", 0.8126, 0.5713, 0.7852], ["O", 0.021, 0.0283, 0.8991], ["O", 0.5811, 0.8246, 0.6575], ["O", 0.9825, 0.5825, 0.8057], ["O", 0.6458, 0.6322, 0.5845], ["O", 0.755, 0.7835, 0.7071], ["O", 0.9544, 0.9126, 0.6599], ["O", 0.338, 0.3485, 0.8742], ["Sc", 0.3637, 0.9615, 0.8424], ["Si", 0.9373, 0.6766, 0.9058], ["Sc", 0.2174, 0.8523, 0.567], ["O", 0.8935, 0.5712, 0.728], ["O", 0.2098, 0.5154, 0.9455], ["Sc", 0.9924, 0.4096, 0.8301], ["O", 0.4169, 0.5712, 0.9143], ["O", 0.8497, 0.4332, 0.9745], ["O", 0.9777, 0.8517, 0.7386], ["O", 0.0522, 0.2826, 0.9411], ["Sc", 0.1794, 0.1219, 0.6166], ["O", 0.1104, 0.963, 0.5969], ["O", 0.6491, 0.494, 0.7545], ["O", 0.4308, 0.4304, 0.5801], ["Sc", 0.5247, 0.7557, 0.6001], ["O", 0.1957, 0.2973, 0.7058], ["O", 0.6945, 0.9364, 0.8873], ["O", 0.9663, 0.5578, 0.5749], ["O", 0.7632, 0.7351, 0.7941], ["Si", 0.0603, 0.2749, 0.6894], ["O", 0.4281, 0.4134, 0.6594], ["O", 0.2067, 0.8602, 0.8431], ["Sc", 0.6314, 0.6009, 0.8998], ["Sc", 0.1536, 0.2345, 0.7741], ["Sc", 0.268, 0.6439, 0.6521], ["Sc", 0.6135, 0.046, 0.7276], ["Si", 0.2757, 0.5967, 0.9069], ["O", 0.5676, 0.0342, 0.4948], ["O", 0.6364, 0.1007, 0.6681], ["Si", 0.1788, 0.1321, 0.5241], ["O", 0.1385, 0.4217, 0.7838], ["O", 0.3914, 0.8951, 0.4746], ["O", 0.9875, 0.6857, 0.955], ["Si", 0.3383, 0.4, 0.6166], ["O", 0.2017, 0.7722, 0.5079], ["O", 0.0123, 0.5646, 0.8882], ["O", 0.5842, 0.989, 0.5775], ["Sc", 0.0784, 0.6442, 0.5398], ["Sc", 0.3039, 0.4262, 0.8203], ["Sc", 0.7876, 0.4859, 0.6846], ["O", 0.7915, 0.838, 0.6047], ["Sc", 0.7109, 0.0803, 0.5394], ["Sc", 0.6816, 0.9634, 0.6289], ["O", 0.6674, 0.5362, 0.8337]]}, "structure_after_r2scan": {"lattice_angstrom": [[11.361, 0.0, 0.0], [0.0, 11.361, 0.0], [0.0, 0.0, 31.66]], "sites_fractional": [["Ge", 0.0078, 0.9998, 0.4445], ["Ge", 0.2928, 0.2923, 0.4481], ["Ge", 0.988, 0.4801, 0.448], ["Ge", 0.2637, 0.7894, 0.4561], ["Ge", 0.4937, 0.9842, 0.4448], ["Ge", 0.7758, 0.2741, 0.4544], ["Ge", 0.5, 0.4993, 0.4396], ["Ge", 0.7119, 0.6969, 0.452], ["Ge", 0.1322, 0.3771, 0.4045], ["Ge", 0.3835, 0.1331, 0.4048], ["Ge", 0.1362, 0.881, 0.4021], ["Ge", 0.3662, 0.6369, 0.4073], ["Ge", 0.6356, 0.3714, 0.4035], ["Ge", 0.8754, 0.1316, 0.4068], ["Ge", 0.6293, 0.8603, 0.4059], ["Ge", 0.8727, 0.6185, 0.4058], ["Ge", 0.0037, 0.2502, 0.3598], ["Ge", 0.2572, 0.0078, 0.3583], ["Ge", 0.0001, 0.7504, 0.3609], ["Ge", 0.2498, 0.5061, 0.3595], ["Ge", 0.5067, 0.2517, 0.3584], ["Ge", 0.7515, 0.9993, 0.3614], ["Ge", 0.497, 0.7495, 0.3592], ["Ge", 0.7523, 0.5003, 0.358], ["Ge", 0.125, 0.125, 0.314], ["Ge", 0.375, 0.375, 0.314], ["Ge", 0.125, 0.625, 0.314], ["Ge", 0.375, 0.875, 0.314], ["Ge", 0.625, 0.125, 0.314], ["Ge", 0.875, 0.375, 0.314], ["Ge", 0.625, 0.625, 0.314], ["Ge", 0.875, 0.875, 0.314], ["Ge", 0.0, 0.0, 0.2691], ["Ge", 0.25, 0.25, 0.2691], ["Ge", 0.0, 0.5, 0.2691], ["Ge", 0.25, 0.75, 0.2691], ["Ge", 0.5, 0.0, 0.2691], ["Ge", 0.75, 0.25, 0.2691], ["Ge", 0.5, 0.5, 0.2691], ["Ge", 0.75, 0.75, 0.2691], ["Ge", 0.125, 0.375, 0.2243], ["Ge", 0.375, 0.125, 0.2243], ["Ge", 0.125, 0.875, 0.2243], ["Ge", 0.375, 0.625, 0.2243], ["Ge", 0.625, 0.375, 0.2243], ["Ge", 0.875, 0.125, 0.2243], ["Ge", 0.625, 0.875, 0.2243], ["Ge", 0.875, 0.625, 0.2243], ["Ge", 0.0, 0.25, 0.1794], ["Ge", 0.25, 0.0, 0.1794], ["Ge", 0.0, 0.75, 0.1794], ["Ge", 0.25, 0.5, 0.1794], ["Ge", 0.5, 0.25, 0.1794], ["Ge", 0.75, 0.0, 0.1794], ["Ge", 0.5, 0.75, 0.1794], ["Ge", 0.75, 0.5, 0.1794], ["Ge", 0.125, 0.125, 0.1346], ["Ge", 0.375, 0.375, 0.1346], ["Ge", 0.125, 0.625, 0.1346], ["Ge", 0.375, 0.875, 0.1346], ["Ge", 0.625, 0.125, 0.1346], ["Ge", 0.875, 0.375, 0.1346], ["Ge", 0.625, 0.625, 0.1346], ["Ge", 0.875, 0.875, 0.1346], ["Ge", 0.9996, 0.0003, 0.0897], ["Ge", 0.2498, 0.2491, 0.0885], ["Ge", 0.9994, 0.5009, 0.0883], ["Ge", 0.2476, 0.7502, 0.0869], ["Ge", 0.4993, 0.9982, 0.0883], ["Ge", 0.7512, 0.2491, 0.0885], ["Ge", 0.4946, 0.5024, 0.0882], ["Ge", 0.7466, 0.7525, 0.0927], ["Ge", 0.1249, 0.3752, 0.0419], ["Ge", 0.367, 0.1141, 0.0427], ["Ge", 0.1096, 0.8673, 0.0431], ["Ge", 0.3765, 0.6317, 0.0383], ["Ge", 0.614, 0.3661, 0.0455], ["Ge", 0.8842, 0.1301, 0.043], ["Ge", 0.6286, 0.8712, 0.0448], ["Ge", 0.8622, 0.6272, 0.0482], ["Ge", 0.0358, 0.2252, 0.9947], ["Ge", 0.2263, 0.9974, 0.9998], ["Ge", 0.9472, 0.7702, 0.9992], ["Ge", 0.2627, 0.4864, 0.9968], ["Ge", 0.4708, 0.2605, 0.9995], ["Ge", 0.764, 0.9922, 0.0045], ["Ge", 0.5412, 0.7231, 0.995], ["Ge", 0.7295, 0.506, 0.0072], ["O", 0.5425, 0.3397, 0.8118], ["Sc", 0.6246, 0.05, 0.8187], ["Sc", 0.1462, 0.9025, 0.9029], ["O", 0.2154, 0.5577, 0.858], ["Sc", 0.9078, 0.944, 0.5956], ["Sc", 0.4271, 0.3834, 0.914], ["Sc", 0.9913, 0.522, 0.6319], ["O", 0.1784, 0.4877, 0.6184], ["O", 0.7961, 0.9753, 0.8221], ["O", 0.0873, 0.1945, 0.5592], ["O", 0.1395, 0.1172, 0.9801], ["O", 0.5954, 0.4235, 0.8987], ["Si", 0.8691, 0.8492, 0.5083], ["O", 0.2591, 0.2663, 0.62], ["O", 0.9651, 0.8043, 0.5428], ["O", 0.6002, 0.596, 0.4694], ["Sc", 0.7141, 0.2243, 0.646], ["O", 0.6523, 0.3807, 0.6309], ["Sc", 0.0945, 0.162, 0.8875], ["O", 0.4993, 0.718, 0.7323], ["O", 0.4919, 0.2237, 0.9456], ["Sc", 0.1096, 0.6991, 0.8396], ["Sc", 0.3046, 0.7437, 0.7509], ["Sc", 0.9736, 0.9987, 0.7077], ["O", 0.4116, 0.5183, 0.7846], ["O", 0.4743, 0.9613, 0.8918], ["Sc", 0.5193, 0.494, 0.6123], ["Sc", 0.5559, 0.7582, 0.7953], ["Sc", 0.792, 0.8818, 0.7657], ["Si", 0.5462, 0.4717, 0.7929], ["O", 0.4494, 0.0724, 0.8153], ["O", 0.2582, 0.0467, 0.5417], ["O", 0.0489, 0.2419, 0.8335], ["O", 0.9655, 0.2426, 0.7355], ["O", 0.156, 0.6776, 0.7782], ["O", 0.7691, 0.7443, 0.5031], ["Sc", 0.3225, 0.2527, 0.6831], ["O", 0.7709, 0.0864, 0.6021], ["O", 0.2551, 0.0774, 0.6648], ["O", 0.2543, 0.9179, 0.9552], ["O", 0.8194, 0.9689, 0.5289], ["O", 0.2011, 0.7245, 0.9075], ["Sc", 0.7916, 0.2237, 0.7519], ["Si", 0.5657, 0.8537, 0.8999], ["O", 0.6263, 0.5973, 0.9778], ["O", 0.2327, 0.2379, 0.495], ["O", 0.3898, 0.6385, 0.6236], ["O", 0.8217, 0.0474, 0.7333], ["O", 0.1448, 0.0602, 0.7388], ["Sc", 0.4404, 0.2202, 0.7782], ["O", 0.5359, 0.7748, 0.9417], ["O", 0.6816, 0.0797, 0.9707], ["O", 0.7249, 0.2177, 0.5019], ["Si", 0.2613, 0.0182, 0.7118], ["Sc", 0.422, 0.9828, 0.5359], ["Sc", 0.4356, 0.5058, 0.7128], ["O", 0.3748, 0.3813, 0.9814], ["O", 0.0577, 0.5526, 0.4886], ["O", 0.012, 0.1487, 0.6613], ["O", 0.9195, 0.8763, 0.4616], ["O", 0.3663, 0.8442, 0.5653], ["O", 0.622, 0.1528, 0.7655], ["O", 0.3902, 0.8192, 0.8009], ["Sc", 0.7782, 0.6597, 0.5855], ["Sc", 0.0462, 0.5671, 0.7501], ["Sc", 0.9303, 0.4187, 0.9278], ["O", 0.4022, 0.3953, 0.4658], ["Sc", 0.5892, 0.0941, 0.9188], ["O", 0.4301, 0.3288, 0.7257], ["O", 0.3859, 0.0882, 0.7276], ["O", 0.8824, 0.3803, 0.4695], ["O", 0.8587, 0.8871, 0.9778], ["Sc", 0.8923, 0.7387, 0.6861], ["O", 0.1528, 0.7169, 0.5921], ["O", 0.8043, 0.3635, 0.7986], ["O", 0.2795, 0.2635, 0.7911], ["O", 0.9595, 0.3752, 0.6633], ["O", 0.5839, 0.5886, 0.6739], ["O", 0.226, 0.0545, 0.8798], ["O", 0.7728, 0.6428, 0.9028], ["Si", 0.5877, 0.7277, 0.6914], ["O", 0.9563, 0.7793, 0.8765], ["O", 0.6575, 0.1658, 0.8675], ["O", 0.0509, 0.6348, 0.6773], ["O", 0.8538, 0.3544, 0.8792], ["O", 0.6082, 0.9199, 0.771], ["O", 0.8228, 0.598, 0.6442], ["O", 0.0783, 0.0564, 0.49], ["Sc", 0.6919, 0.3358, 0.8551], ["O", 0.7505, 0.3023, 0.7], ["Sc", 0.856, 0.9319, 0.8775], ["O", 0.2925, 0.6074, 0.7074], ["O", 0.2744, 0.8776, 0.712], ["O", 0.5654, 0.7589, 0.8623], ["Sc", 0.7807, 0.5685, 0.7834], ["O", 0.9968, 0.0178, 0.8976], ["O", 0.5441, 0.823, 0.6547], ["O", 0.9482, 0.5765, 0.8048], ["O", 0.6047, 0.6271, 0.5819], ["O", 0.7172, 0.7781, 0.7036], ["O", 0.9222, 0.9014, 0.6573], ["O", 0.3193, 0.3482, 0.8711], ["Sc", 0.3391, 0.9566, 0.8413], ["Si", 0.9121, 0.6656, 0.9046], ["Sc", 0.1879, 0.8647, 0.5613], ["O", 0.8585, 0.5645, 0.7262], ["O", 0.2068, 0.5146, 0.9453], ["Sc", 0.9595, 0.4047, 0.8287], ["O", 0.4042, 0.5708, 0.9092], ["O", 0.8214, 0.429, 0.9737], ["O", 0.9435, 0.8377, 0.7363], ["O", 0.0255, 0.2738, 0.9411], ["Sc", 0.14, 0.1274, 0.6149], ["O", 0.082, 0.9701, 0.5951], ["O", 0.6197, 0.4914, 0.7489], ["O", 0.3893, 0.4279, 0.5762], ["Sc", 0.4845, 0.7522, 0.5977], ["O", 0.1598, 0.2968, 0.7038], ["O", 0.6887, 0.9269, 0.9033], ["O", 0.936, 0.573, 0.5736], ["O", 0.7342, 0.7319, 0.7909], ["Si", 0.0236, 0.2705, 0.689], ["O", 0.3804, 0.4194, 0.6557], ["O", 0.18, 0.8583, 0.8424], ["Sc", 0.6015, 0.5986, 0.8955], ["Sc", 0.1204, 0.2343, 0.7729], ["Sc", 0.2252, 0.6451, 0.6476], ["Sc", 0.561, 0.033, 0.7249], ["Si", 0.2615, 0.5974, 0.9056], ["O", 0.5533, 0.0332, 0.4937], ["O", 0.615, 0.0874, 0.6686], ["Si", 0.1595, 0.1389, 0.5212], ["O", 0.1055, 0.4211, 0.7833], ["O", 0.3791, 0.896, 0.4721], ["O", 0.9635, 0.6842, 0.9531], ["Si", 0.2945, 0.4027, 0.6123], ["O", 0.1883, 0.7705, 0.5039], ["O", 0.9856, 0.5502, 0.8886], ["O", 0.5607, 0.9947, 0.5758], ["Sc", 0.0633, 0.6459, 0.5406], ["Sc", 0.2718, 0.4263, 0.8184], ["Sc", 0.7372, 0.4809, 0.6864], ["O", 0.7637, 0.8284, 0.6007], ["Sc", 0.6914, 0.0812, 0.5378], ["Sc", 0.656, 0.9568, 0.6263], ["O", 0.6207, 0.5502, 0.8271]]}, "definitions": "The barrier for holes is the channel's valence edge less the insulator's, and that for electrons is the insulator's conduction edge less the channel's. By our own rule, the glass's valence edge passes over one filled level for every 20 anions, which in oxides usually puts it 0.2 to 0.7 eV under the highest, and with nitrogen can put it further. Its conduction edge passes over up to as many empty levels that are spread over fewer than ten atoms.", "run_times": ["r²SCAN and HSE06 on the channel's crystal in our DFT code (8 atoms): 44 s on 16 vCPUs (Intel Xeon).", "melt, quench and vibrations of the glass with PET-MAD, 6 runs (104 atoms): 2,207 to 3,698 s each on 4 vCPUs (AMD EPYC).", "r²SCAN relaxation of the glass in our DFT code, 6 runs (104 atoms): 106 to 353 s each on 16 vCPUs (AMD EPYC, Intel Xeon).", "levels of the glass in our DFT code, once with HSE06 and twice with dielectric-dependent PBE0, 6 runs (104 atoms): 241 to 476 s each on 16 vCPUs (AMD EPYC, Intel Xeon).", "melt and quench of the insulator on the channel with PET-MAD, 10 runs (234 atoms): 721 to 1,499 s each on 16 vCPUs (AMD EPYC, Intel Xeon).", "r²SCAN relaxation of the stack in our DFT code, 10 runs (234 atoms): 256 to 533 s each on 16 vCPUs (AMD EPYC, Intel Xeon)."]}